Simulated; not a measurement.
{"formula": "FrYTe4", "space_group": "P4/nbm", "property": "relaxed structure and formation energy", "method": {"name": "r²SCAN+rVV10", "program": "dft", "known_error": "On compounds with a large volume per atom in our tests, it missed measured formation enthalpies by 0.06 eV per atom and volumes by 1.7% on average."}, "notes": ["A learned potential took the relaxation's first steps, and DFT finished it. No distortion of lower symmetry was looked for, except any that an order of spins or orbitals brings, so the crystal may be unstable against one.", "The values with spin–orbit coupling rest on a further run, with no atom moved. All the others leave it out.", "The hull is built from a list of measured and predicted phases of these elements, in the same method. Most of those were relaxed by a learned potential and then loosely by DFT, which in a few left the potential's cell as it was.", "Our list of phases has no other structure of this formula, so none was compared.", "Nearly all the compounds of Fr from which the hull is built are copies of like elements' compounds, so a missing competing phase is likelier than usual.", "Francium has no stable isotope, so this crystal is radioactive."], "caution": "Some of these results are doubtful; see the notes after them.", "values": {"formation_energy_eV_per_atom": -1.108, "energy_above_hull_meV_per_atom": 0, "band_gap_eV": 0.36, "gap_is_direct": false, "least_direct_gap_eV": 0.96, "density_g_per_cm3": 6.05, "volume_Å3_per_atom": 37.6, "magnetic_order": "none", "formation_energy_with_spin_orbit_eV_per_atom": -1.103, "band_gap_with_spin_orbit_eV": 0.32, "least_direct_gap_with_spin_orbit_eV": 0.91, "dimensions_of_bonding": 3, "is_polar": false, "nearest_neighbours_Å": {"Te–Te": 2.8, "Y–Te": 3.2, "Fr–Te": 3.97}, "neighbours": {"Fr": "8 Te at 3.97 Å", "Y": "8 Te at 3.20 Å [YTe₈ square antiprism]", "Te": "1 Te at 2.80 Å, 2 Y at 3.20 Å and 2 Fr at 3.97 Å"}, "lowest_mixture_of_other_formulas": [{"formula": "YTe3", "space_group": "Cmcm", "share_of_atoms": 0.381, "formation_energy_eV_per_atom": -1.081, "structure_is_from": "the Materials Project"}, {"formula": "Fr2Te5", "space_group": "Cmcm", "share_of_atoms": 0.333, "formation_energy_eV_per_atom": -0.648, "structure_is_by_analogy": true}, {"formula": "FrYTe2", "space_group": "P6_3/mmc", "share_of_atoms": 0.286, "formation_energy_eV_per_atom": -1.633, "structure_is_by_analogy": true}], "energy_above_that_mixture_meV_per_atom": -14}, "structure": {"origin_choice": 2, "cell": {"a": 6.865, "c": 9.573}, "sites": [["Fr", "2a", 0.25, 0.25, 0], ["Y", "2b", 0.25, 0.25, 0.5], ["Te", "8m", 0.1058, 0.8942, 0.3103]], "relaxed_in": "r²SCAN+rVV10", "before_relaxation": {"source": "a guess, made by putting other elements into another crystal's structure, with its cell estimated from like compounds, by learned potentials and a fit to DFT's volumes", "space_group": "P4/nbm", "origin_choice": 2, "cell": {"a": 6.96, "c": 9.591}, "sites": [["Fr", "2a", 0.25, 0.25, 0], ["Y", "2b", 0.25, 0.25, 0.5], ["Te", "8m", 0.1061, 0.8939, 0.3087]]}}, "notes_on_the_results": {"notes": ["With a gap as narrow as this crystal's, r²SCAN+rVV10 can put the wrong valley lowest, as it does in Ge.", "Through its 8 Te, Y shares edges with 4 Y. That count leaves out Fr.", "The formation energy is relative to bcc Fr (a calculated form, as the solid has never been made), hcp Y (ferromagnetic in r²SCAN+rVV10, unlike the real metal; the moments lower that metal by about 40 meV per Y atom) and trigonal Te.", "The relaxed crystal is itself among the listed phases, one built by analogy with a form of CsGdTe₄.", "No moments survive from a start with parallel spins.", "The band gap is indirect, from Γ to a point near k = (0.29, 0.29, 0). The least direct gap lies at Γ. Here k is in the reciprocal axes of the conventional cell.", "In r²SCAN+rVV10, a gap as narrow as this crystal's is often half the real one, or less."]}, "run_times": {"relaxation_and_ground_state": ["The learned potential PET-MAD, first guess at the structure, which DFT may not use (12 atoms): 10 s on 4 vCPUs (AMD EPYC).", "r²SCAN+rVV10 single point, 5 runs (12 atoms): from 21 s (36 k-points, light settings) to 67 s (36 k-points, spin-polarised) on 4 vCPUs (Intel Xeon), summing to 3.8 min.", "r²SCAN+rVV10 relaxation, 2 runs (12 atoms): 39 s (96 k-points, 4 steps) and 73 s (36 k-points, 8 steps) on 16 vCPUs (Intel Xeon).", "r²SCAN+rVV10 single point with band energies (12 atoms, 64 k-points, bands at 39 k-points): 11 s on 16 vCPUs (AMD EPYC).", "r²SCAN+rVV10 single point with band energies (12 atoms, 64 k-points, bands at 10 k-points): 46 s on 4 vCPUs (Intel Xeon).", "r²SCAN+rVV10+SOC single point with band energies (12 atoms, 36 k-points, bands at 11 k-points): 1.8 min on 16 vCPUs (Intel Xeon).", "Together these used 80 vCPU-minutes."]}}